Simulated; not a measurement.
{"formula": "WO3", "space_group": "P6_3/mcm", "property": "Seebeck coefficient against doping and temperature", "of": {"carriers": "holes"}, "method": {"name": "Boltzmann equation at a constant relaxation time, on HSE06's bands with spin–orbit coupling, as our own script fitted them to its levels and r²SCAN's", "program": "The DFT code and BoltzTraP2 26.3.1", "known_error": "In our only tests with gaps over 1 eV in r²SCAN, on three oxides and TiCoSb, whose gaps reach 2.2 eV, it fell short of all 14 measured coefficients, typically by a third."}, "notes": ["BoltzTraP2 interpolated the bands from 109 k-points that symmetry leaves distinct, and misses further points near the edges by about 1 meV.", "Each mass is that of one parabolic band with as many holes and the same conductivity or Seebeck coefficient.", "The values without an axis are for grains of all orientations side by side.", "While one sign of carrier conducts, the coefficient depends on how the relaxation time changes with energy, and not on its length. The second set of values has scattering in proportion to the density of states, which in doped crystals missed measurements by more, nearly always falling short, and sometimes had the wrong sign.", "Doping only moves the Fermi level in the static crystal's bands, which is crude at 10²¹ per cm³. Phonon drag and polarons are left out, and whether the crystal can be so doped or so heated isn't calculated.", "The remaining notes are on the crystal's structure and ground state.", "The gap in r²SCAN is typically 20 to 30% too narrow, by our tests."], "caution": "Some of these results are doubtful; see the notes after them.", "structure": {"cell": {"a": 7.453, "c": 7.498}, "sites": [["W", "6g", 0.464, 0, 0.25], ["O", "6f", 0.5, 0, 0], ["O", "12j", 0.2076, 0.7841, 0.25]], "relaxed_in": "r²SCAN", "starting_structure": "a calculated one from the Materials Project"}, "values": {"net_doping_per_cm3": [1e+18, 1e+19, 1e+20, 1e+21], "seebeck_coefficient_microvolt_per_K": {"300 K": [717, 519, 321, 129], "600 K": [778, 580, 381, 183], "900 K": [808, 609, 411, 211]}, "seebeck_coefficient_with_scattering_by_density_of_states_microvolt_per_K": {"300 K": [696, 498, 304, 125], "600 K": [770, 572, 374, 178], "900 K": [801, 602, 404, 205]}, "seebeck_coefficient_by_axis_microvolt_per_K": {"a": {"300 K": [718, 520, 322, 129], "600 K": [778, 579, 381, 182], "900 K": [809, 611, 412, 213]}, "c": {"300 K": [716, 517, 320, 128], "600 K": [778, 580, 382, 184], "900 K": [806, 607, 409, 209]}}, "conductivity_over_relaxation_time_1e18_per_ohm_m_s": {"300 K": [0.014, 0.14, 1.4, 15], "600 K": [0.015, 0.15, 1.5, 15], "900 K": [0.014, 0.14, 1.4, 14]}, "conductivity_over_relaxation_time_by_axis_1e18_per_ohm_m_s": {"a": {"300 K": [0.011, 0.11, 1.1, 11], "600 K": [0.011, 0.11, 1.1, 11], "900 K": [0.011, 0.11, 1.1, 11]}, "c": {"300 K": [0.021, 0.21, 2.1, 22], "600 K": [0.022, 0.22, 2.2, 22], "900 K": [0.021, 0.21, 2.1, 21]}}, "fermi_level_below_the_valence_band_top_eV": {"300 K": [-0.15, -0.09, -0.03, 0.06], "600 K": [-0.35, -0.23, -0.11, 0.03], "900 K": [-0.56, -0.38, -0.2, 0.0]}, "conductivity_mass_in_electron_masses": {"300 K": [2.0, 2.0, 1.9, 1.9], "600 K": [1.9, 1.9, 1.9, 1.9], "900 K": [2.0, 2.0, 2.0, 2.0]}, "seebeck_mass_in_electron_masses": {"300 K": [5.6, 5.6, 5.6, 4.9], "600 K": [4.5, 4.5, 4.5, 4.1], "900 K": [3.8, 3.8, 3.8, 3.5]}, "highest_power_factor_over_relaxation_time_1e10_W_per_m_K2_s": {"300 K": 25, "600 K": 49, "900 K": 63}, "doping_at_that_power_factor_per_cm3": {"300 K": 7e+20, "600 K": 1e+21, "900 K": 1e+21}, "seebeck_coefficient_at_that_power_factor_microvolt_per_K": {"300 K": 162, "600 K": 183, "900 K": 211}, "gap_of_these_bands_eV": 2.36}, "ground_state": {"method": "r²SCAN", "program": "dft", "energy_above_hull_meV_per_atom": 15, "magnetic_order": "none"}, "notes_on_the_results": {"notes": ["The bands are r²SCAN's, corrected by a fit to HSE06's own levels at 36 k-points. Near the edges the fit misses a point that is left out of it by about 3 meV, on average.", "The bands have a gap of 2.36 eV, against a gap of 1.48 eV in r²SCAN with spin–orbit coupling.", "Within 0.3 eV of their top, the valence bands have maxima at Γ (one valley, shared by 2 bands) and at Γ (one valley, 0.04 eV lower).", "The highest power factor is sought among the dopings of 10¹⁷ to 10²¹ per cm³ that give the coefficient the carriers' own sign, and leave the Fermi level within 0.5 eV of the gap. At 600 and 900 K it is still rising at one of those limits.", "The remaining notes are on the crystal's structure and ground state.", "The crystal lies 15 meV per atom above another structure of this formula, a measured one (COD 2106293) in space group P-1."]}, "run_times": {"this_property": ["r²SCAN+SOC single point with band energies, 4 runs (24 atoms, 3×3×3 k-mesh): from 8 s (bands at 6 k-points) to 32 s (bands at 67 k-points) on 16 vCPUs, summing to 93 s.", "Gaussian-process model of a hybrid's correction to the bands, 3 runs: 1 to 2 s each on 4 vCPUs (AMD EPYC), summing to 5 s.", "HSE06+SOC single point with band energies, 5 runs (24 atoms, 3×3×3 k-mesh, bands at 6 k-points, light settings): 84 s to 5.1 min each on 32 vCPUs, summing to 16 min.", "BoltzTraP2, band interpolation and Boltzmann transport (24 atoms, 15 bands, 109 irreducible k-points): 4 s on 4 vCPUs (AMD EPYC).", "BoltzTraP2, band interpolation and search for valleys (24 atoms, 15 bands, 109 irreducible k-points): 2 s on 4 vCPUs (AMD EPYC).", "Together these used 9.0 vCPU-hours."]}}